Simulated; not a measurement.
{"film": "amorphous In–Ti oxide (In:Ti = 5:1)", "defect": "a proton", "series": "Protons in whole cells of amorphous oxides, from film to film", "method": "Plane-wave PAW DFT in our DFT code, at the one k-point (¼, ¼, ¼) and at the film's own fixed lattice. r²SCAN found the structures, with the middle of a smooth cutoff at 330 eV in the searches and then at 540 eV. HSE06, DD-PBE0 and HISS are single points at those structures, at 510 eV. DD-PBE0 has 1/ε∞ = 0.24 of exact exchange, by the film's calculated ε∞, and HISS is a double range-separated hybrid. An even number of electrons was relaxed without spin, and then tested for a lower magnetic state in r²SCAN, but in the hybrids' single points only where Ti has about a fifth or more of r²SCAN's highest filled level. \"HSE06, relaxed\" has each structure converged again in HSE06. The search alone was at the k-point (½, ½, ½). A site is named by the metals about its O in the perfect film. The proton was relaxed from three starts on every O, and from more on the lower ones, with no anneal of the film. The hydride was relaxed in holes throughout the cell, and again about the lowest. No search was made for single electrons on one or two Ti ions, which r²SCAN may not hold. A minimum or a hop wasn't kept if its atoms that move over 0.5 Å are 20 or more, and form a chain across the cell, and so join their own images. A glass can relax for good when it's disturbed. So at low or limiting minima the defect was undone and the film relaxed, and any gain of over 0.05 eV was added back there, and at each minimum that is nearer to that film than to the first. That test can miss a gain, so a low site may still owe some of its depth to one. It can also find a gain that a form hadn't taken, which puts that form too high. At −1, H was also searched throughout the cell as a hydroxyl beside two electrons that metals trap, mostly by drawing two metals together as the O between them made way, or by making room for a lone pair on any Sn, Sb or Ge. That search was at (¼, ¼, ¼), and passed over any form whose undoing left the glass itself lower. Each such form has its own correction for images. It had no hops, so how fast it arises is unknown. Hops between those minima were then tried in rounds, the likeliest to carry the flow first, by nudged elastic bands or from guessed saddles, and each saddle was converged and relaxed down both sides. It gets the lesser of their gains, and lies no lower than either. A converged elastic band also joins its own ends, at its top, and a low one that failed to was run longer, with twice the images. A band can step over a narrow saddle or a gain, or pass through a minimum or a hop that spans the cell, and so may join its ends too low. The search paired only minima whose O lie within 3.5 Å in the perfect film, and tried at most two hops between two O. But the film can shift two O together, so a last stage also allowed pairs whose O lie further apart, and any hop that was guessed to be low. It tried those that were likely to lower the way across, in up to six rounds. The long-range barrier is the top of the lowest way that was found from a site to its own periodic image, over the cell's lowest site, without the zero-point energy. The diffusivity D is that of one defect in equilibrium on the whole periodic network, as the mean of three axes. The search aims at the lowest way in any direction, so D is often that of one channel, which repeats from cell to cell. Rates are from harmonic transition-state theory with quantum modes and no thermal expansion, times Skodje and Truhlar's tunnelling factor for a parabolic barrier. A prefactor is one saddle's rate divided by exp(−barrier/kT), so it includes the zero-point energy, which the barrier leaves out. Every method's rate has r²SCAN's prefactor, in which any other mode within 15 cm⁻¹ of zero counts as 15. The modes are the whole cell's, at the search's settings. A site's share of the time includes its vibrations' free energy, and a rate from the lowest site counts only for that site's share. Only the sites and saddles that matter most were converged at 540 eV, and have their own hybrids and modes. The rest keep the search's energies, moved as those moved on average, though a hybrid can reorder them by a few tenths of an eV. A step's free energy is never taken as lower than that of either end. Where unconverged minima more than halved D in that way, the weightiest were converged too. A missed hop would make D too low, and a missed deeper site too high. A real film also has rarer and deeper sites than one cell, and other defects that trap, so fewer defects should move more slowly there. A formation energy has the Fermi level at the same method's conduction edge, with the atoms at rest, counts O from ½O₂ and H from ½H₂, and has Kumagai and Oba's correction for a charge's images, as the mean over the cell's converged structures at that charge. The level is the Fermi level at which the lowest forms that were found at the two charges tie, wherever they lie in the cell. It's counted from that edge, so one in the gap is negative. D at the edge is for the Fermi level at the conduction edge, if the proton freely becomes the cell's lowest hydride or, where that was searched, its lowest hydroxyl beside two trapped electrons, which are assumed not to move. It counts H's own three modes in each. A hydride can in fact hop, which may raise it by several decades where the (+1/−1) level is in the gap, while a lower form at −1 would lower it. A metal counts as bonded to O and to H within 2.65 and 2.45 Å for In and 2.55 and 2.3 Å for Ti. A bond to O is broken or made if it passes that by 0.15 Å on both sides.", "film's_making": "The film is modelled by 6 cubic and periodic cells of 155 atoms, with no surface and no hydrogen of their own. They're fully oxidised (In at +3, Ti at +4), so no cation dopes them, and they have no carriers. A learned potential cooled each from a melt, at 30 K/ps from 1,900 to 700 K, at no pressure. Its cations began mixed at random, and cells so small can't show whether they would separate. 1 more of this film's cells was dropped for beginning to crystallise. r²SCAN relaxed the cells to zero pressure, though a cube keeps a shear stress, mostly of 1 to 2 GPa, and aged them: it put a vacancy (neutral, and +2) or a proton at each O, or a hydride beside each metal atom, relaxed, undid that and relaxed again, and kept forms that were over 0.04 eV lower with no O–O or metal–metal bond. A wider search can still find lower ones. A sputtered or ALD film isn't made so, and its structure may differ.", "known_errors": "The following tests are of the same methods in amorphous In–Ga–Zn oxides, and not in this film. In six cells of different compositions, r²SCAN's search went on with more starts at every O and about 70% more hops, but within its limits on which minima it pairs. That moved the barrier by at most 0.04 eV (3%), and D at 300 °C by at most 0.4 of a decade. An anneal by a learned potential, of 32 ps at up to 900 K, then led to a deeper site in two, by 0.12 and 0.18 eV (9 and 15% of the barrier, and about a decade in D), or in all six, by up to 0.5, if changes that span the cell count. In 14 cells the lowest site and the two weightiest saddles were converged again in a cell eight times as large, in r²SCAN at the lower cutoff and with no new search. The heights of 27 saddles moved by 0.12 eV (root mean square; 9% of the mean barrier), and by up to 0.3, while 1 didn't converge. None of those cells was of lowered density. Some of a site's depth in a hybrid may be a gain of the film's that r²SCAN lacks. The remaining tests were of single hops in such films. At the full cutoff and with opposite finite differences, 12 hops' r²SCAN prefactors moved by 0.08 of a decade (root mean square; 20%), but the harmonic approximation itself wasn't tested. At the same structures, 31 r²SCAN barriers differed in VASP by 0.05 eV (root mean square; 6%). Against the RPA at the same structures, 36 barriers of defects with H were on average 12% lower in r²SCAN, and 7 to 8% in HSE06 and DD-PBE0, while HISS's scattered by 12%. For 24 of bare vacancies, the root mean square difference was 5% in HSE06 and DD-PBE0, 10% in r²SCAN and 14% in HISS.", "lab_check": "Nothing that this method gives for defects in this film has been checked against measurements. Against six measured amorphous oxides with Sn or Mg, HSE06's gaps were on average 31% too narrow, and HISS's and DD-PBE0's 12 and 15% off (root mean squares). What follows is of the same method in oxides of In, Ga and Zn alone. For H⁺ in crystalline In₂O₃, HSE06's diffusivity at 450 °C was 6 times the measured one, within our bar of 30 times, but its activation energy was 44% (0.21 eV) too high, which misses our bar of 25%. In amorphous InGaZnO₄, HSE06's diffusivity (a geometric mean of eight cells) was off from four measured ones by a factor of 12 (from the logarithms' root mean square), within the bar of 30, being about 12 times too low at 100 °C and 19 times too high at 400. Its activation energy was 54% (0.44 eV) over the slope through those four, which misses the bar of 25%, and the other methods' were 46 to 68% over. The search was widened after the first comparison, in which HSE06 had a factor of 14 and 61%. The four are from one study, by way of a later paper's figure, of films rich in H whose ratio we took to be 1:1:1, and don't lie on one line: deuterium's slope up to 200 °C is 0.89 eV, and H's from 300 °C is 1.29. In crystalline ZnO, where we set no bar as measured slopes disagree, HSE06's diffusivity at 300 °C was about 85 times two measured ones, which traps may lower. Models of films' anneals and transistors' drift that were built on like calculations have missed their tests against measurements.", "cell": {"name": "cell 2", "atoms": "In50 Ti10 O95", "side_Å": 12.73, "film's_density_g/cm³": 6.37, "defects_per_cm³": "5e+20"}, "search": "426 relaxations and 377 tried hops (17 of them in the last stage) gave 298 minima and 289 saddles that were kept. Of those, 1 sites and 12 tops were converged at 540 eV and kept, which in r²SCAN at 300 °C have 99% of the defect's time and 56% of the resistance. The main ones are given.", "lowest_sites": [{"site": "O 141 (In4)", "hydrogen": [{"nearest_O_Å": 1.005, "next_O_Å": 1.53, "between_those_O_Å": 2.53, "nearest_O's_metals": "In at 2.14 Å (6 O), In at 2.20 Å (6 O), In at 2.29 Å (6 O)", "Bader_charge_e": 0.64}], "film's_change": {"furthest_move": "In by 1.07 Å", "move_over_0.5_Å": "1 In and 3 O", "bonds_broken": "5 In–O and 1 Ti–O", "bonds_made": "3 In–O and 1 Ti–O"}, "share_of_the_defect's_time_in_r²SCAN": {"100 °C": "100%", "400 °C": "98%"}}], "lowest_way_across_in_r²SCAN": {"steps": 24, "sites": "O 96 (In4), O 153 (In3), O 104 (In2Ti), O 84 (In3), O 81 (In3), O 114 (In2Ti), O 62 (In3Ti), O 139 (In3Ti), O 96 (In4)"}, "limiting_steps": [{"step": "the proton turns on its O", "top": "a saddle", "sites": ["In4"], "H_moves_Å": 2.22, "film's_change": {"furthest_move": "O by 0.60 Å", "move_over_0.5_Å": "1 O", "bonds_broken": "2 In–O"}, "hydrogen": [{"nearest_O_Å": 0.962, "next_O_Å": 2.36, "between_those_O_Å": 2.82, "nearest_O's_metals": "In at 2.18 Å (6 O), In at 2.21 Å (6 O)", "Bader_charge_e": 0.48}], "atoms_within_3.5_Å_of_the_moving_H_xyz": "H 0.00 0.00 0.00; O 0.88 0.09 0.38; In -1.26 1.87 0.02; In 0.52 -2.00 1.03; O -0.11 -2.05 -1.17; In -0.43 -0.33 -2.38; O -1.52 -1.50 1.21; O -0.17 1.70 -1.83; O -2.31 0.14 -1.23; O -1.22 1.20 2.03; In 0.99 1.40 2.13; O 0.43 3.06 0.59; O 0.36 -1.02 3.04; O 1.55 -0.78 -2.93; O 2.33 -2.48 0.24; Ti -1.46 -0.80 3.02; In -3.33 -0.84 0.32", "imaginary_wavenumber_cm⁻¹": 277, "over_the_lowest_site_eV": {"r²SCAN": 1.46, "HSE06": 1.59, "DD-PBE0": 1.58, "HISS": 1.71, "HSE06, relaxed": 1.63}, "prefactor_from_r²SCAN's_lowest_site_THz": {"100 °C": 160.0, "200 °C": 160.0, "300 °C": 170.0, "400 °C": 180.0}, "share_of_the_network's_resistance_in_r²SCAN": {"100 °C": "36%", "400 °C": "4%"}, "sets_the_barrier_in": ["r²SCAN"]}, {"step": "the proton turns on its O", "top": "a saddle", "sites": ["In3"], "H_moves_Å": 2.04, "film's_change": {"furthest_move": "O by 0.75 Å", "move_over_0.5_Å": "1 O"}, "hydrogen": [{"nearest_O_Å": 0.974, "next_O_Å": 2.21, "between_those_O_Å": 2.79, "nearest_O's_metals": "In at 2.24 Å (5 O), In at 2.27 Å (6 O), In at 2.40 Å (6 O)", "Bader_charge_e": 0.56}], "atoms_within_3.5_Å_of_the_moving_H_xyz": "H 0.00 0.00 0.00; O 0.92 -0.02 -0.31; In 0.51 2.13 0.27; O -0.39 1.02 1.92; O -1.51 1.62 -0.40; In 0.38 -2.18 -0.63; O -1.37 -1.89 0.43; In -2.66 -0.30 -0.32; In 2.21 0.25 -2.32; O 1.40 -1.76 -2.36; In -1.53 -1.40 2.60; O -2.21 -0.94 -2.33; In 1.19 0.58 3.16; O -2.96 -0.13 1.79; O 2.08 2.08 1.85", "imaginary_wavenumber_cm⁻¹": 381, "over_the_lowest_site_eV": {"r²SCAN": 1.46, "HSE06": 1.48, "DD-PBE0": 1.48, "HISS": 1.52, "HSE06, relaxed": 1.52}, "prefactor_from_r²SCAN's_lowest_site_THz": {"100 °C": 50.0, "200 °C": 51.0, "300 °C": 54.0, "400 °C": 57.0}, "share_of_the_network's_resistance_in_r²SCAN": {"100 °C": "15%", "400 °C": "7%"}}, {"step": "the proton moves to another O", "top": "a saddle", "sites": ["In4", "In4"], "H_moves_Å": 3.01, "film's_change": {"furthest_move": "O by 0.57 Å", "move_over_0.5_Å": "2 O", "bonds_broken": "1 In–O", "bonds_made": "1 In–O"}, "hydrogen": [{"nearest_O_Å": 1.133, "next_O_Å": 1.29, "between_those_O_Å": 2.4, "nearest_O's_metals": "In at 2.21 Å (5 O), In at 2.32 Å (6 O), In at 2.32 Å (6 O)", "Bader_charge_e": 0.57}], "atoms_within_3.5_Å_of_the_moving_H_xyz": "H 0.00 0.00 0.00; O 0.05 1.13 0.07; O -0.33 -1.24 -0.14; In -2.10 0.32 -0.32; In 1.69 0.69 -1.35; In 1.13 -1.45 1.51; O 2.45 -0.35 0.32; In -0.63 1.41 2.27; O -0.23 -0.56 2.80; O -1.75 -0.12 -2.34; In -0.07 -2.30 -1.97; O -2.36 1.91 1.03; O 1.64 -1.02 -2.62", "imaginary_wavenumber_cm⁻¹": 440, "over_the_lowest_site_eV": {"r²SCAN": 1.61, "HSE06": 1.78, "DD-PBE0": 1.78, "HISS": 1.96, "HSE06, relaxed": 1.81}, "prefactor_from_r²SCAN's_lowest_site_THz": {"100 °C": 810.0, "200 °C": 400.0, "300 °C": 270.0, "400 °C": 200.0}, "share_of_the_network's_resistance_in_r²SCAN": {"100 °C": "6%", "400 °C": "9%"}}, {"step": "the proton moves to another O", "top": "a saddle", "sites": ["In4", "In3"], "H_moves_Å": 1.71, "film's_change": {"furthest_move": "O by 0.82 Å", "move_over_0.5_Å": "3 O", "bonds_broken": "1 In–O", "bonds_made": "2 In–O"}, "hydrogen": [{"nearest_O_Å": 1.103, "next_O_Å": 1.39, "between_those_O_Å": 2.47, "nearest_O's_metals": "In at 2.08 Å (4 O), In at 2.16 Å (6 O), In at 2.38 Å (6 O)", "Bader_charge_e": 0.61}], "imaginary_wavenumber_cm⁻¹": 255, "over_the_lowest_site_eV": {"r²SCAN": 1.48, "HSE06": 1.55, "DD-PBE0": 1.54, "HISS": 1.64, "HSE06, relaxed": 1.59}, "prefactor_from_r²SCAN's_lowest_site_THz": {"100 °C": 110.0, "200 °C": 65.0, "300 °C": 48.0, "400 °C": 38.0}, "share_of_the_network's_resistance_in_r²SCAN": {"100 °C": "8%", "400 °C": "4%"}, "sets_the_barrier_in": ["HSE06", "DD-PBE0", "HISS", "HSE06, relaxed"]}], "long-range_barrier_eV": {"r²SCAN": 1.46, "HSE06": 1.55, "DD-PBE0": 1.54, "HISS": 1.64, "HSE06, relaxed": 1.59}, "its_range_across_methods": {"eV": 0.18, "percent_of_their_mean": 12}, "that_barrier_plus_the_lowest_site's_formation_energy_eV": {"r²SCAN": 0.14, "HSE06": 0.24, "DD-PBE0": 0.53, "HISS": 0.54, "HSE06, relaxed": 0.26}, "that_level_with_the_lower_of_H⁻_and_a_hydroxyl_beside_two_trapped_electrons_eV": {"r²SCAN": 0.73, "HSE06": 0.47, "DD-PBE0": 0.19, "HISS": 0.15, "HSE06, relaxed": 0.44}, "methods_agree_on_that_one's_sign": true, "diffusivity": {"100 °C": {"log10_of_D_in_cm²/s": {"r²SCAN": -19.7, "HSE06": -20.6, "DD-PBE0": -20.5, "HISS": -22.3, "HSE06, relaxed": -21.1}, "range_in_decades": 2.6, "log10_of_D_at_the_edge": "the same", "proton's_over_deuteron's_in_r²SCAN": 1.3}, "200 °C": {"log10_of_D_in_cm²/s": {"r²SCAN": -15.5, "HSE06": -16.4, "DD-PBE0": -16.3, "HISS": -17.6, "HSE06, relaxed": -16.7}, "range_in_decades": 2.1, "log10_of_D_at_the_edge": "the same", "proton's_over_deuteron's_in_r²SCAN": 1.4}, "300 °C": {"log10_of_D_in_cm²/s": {"r²SCAN": -12.9, "HSE06": -13.5, "DD-PBE0": -13.5, "HISS": -14.5, "HSE06, relaxed": -13.9}, "range_in_decades": 1.7, "log10_of_D_at_the_edge": "the same", "proton's_over_deuteron's_in_r²SCAN": 1.4}, "400 °C": {"log10_of_D_in_cm²/s": {"r²SCAN": -10.9, "HSE06": -11.5, "DD-PBE0": -11.5, "HISS": -12.3, "HSE06, relaxed": -11.8}, "range_in_decades": 1.4, "log10_of_D_at_the_edge": "the same", "proton's_over_deuteron's_in_r²SCAN": 1.4}}, "Arrhenius_fit_of_D": {"activation_energy_eV": {"r²SCAN": 1.44, "HSE06": 1.51, "DD-PBE0": 1.5, "HISS": 1.65, "HSE06, relaxed": 1.54}, "log10_of_D0_in_cm²/s": {"r²SCAN": -0.1, "HSE06": -0.3, "DD-PBE0": -0.3, "HISS": 0.0, "HSE06, relaxed": -0.3}}, "notes": ["The defect was undone at 55 minima of charge +1, and the film gained under 0.05 eV at each.", "The last stage ended with some hops still worth trying.", "At 1 of the converged sites and tops the run in relaxed HSE06 failed or moved away, so the HSE06 single point stands in, plus the others' mean change on relaxing."], "run_times": ["rough r²SCAN relaxations of a search, in our DFT code, 61 runs (155 atoms): 37 to 397 s each on 4 vCPUs (AMD EPYC, Intel Xeon).", "rough r²SCAN searches for saddles, from guesses or nudged elastic bands, with their descents, in our DFT code, 373 runs (156 atoms): 90 to 2,349 s each on 4 vCPUs (AMD EPYC, Intel Xeon).", "r²SCAN relaxation and single point, in our DFT code, 2 runs (156 atoms): 355 to 524 s each on 8 vCPUs (AMD EPYC, Intel Xeon).", "single points in HSE06, DD-PBE0, HISS, with the search for lower states, in our DFT code, 9 runs (156 atoms): 42 to 80 s each on one H100.", "HSE06 relaxation and single point, in our DFT code, 2 runs (156 atoms): 25 to 28 s each on one H100.", "the whole cell's rough r²SCAN force constants, by finite differences, in our DFT code, 12 runs (156 atoms): 118 to 152 s each on one H100.", "r²SCAN saddle search and single point, in our DFT code, 11 runs (156 atoms): 308 to 962 s each on 8 vCPUs (AMD EPYC, Intel Xeon).", "HSE06 saddle search and single point, in our DFT code, 8 runs (156 atoms): 29 to 35 s each on one H100.", "single points in HSE06, DD-PBE0, HISS, with the search for lower states, in our DFT code, 4 runs (156 atoms): 714 to 1,756 s each on 16 vCPUs (AMD EPYC, Intel Xeon).", "HSE06 saddle search and single point, in our DFT code, 3 runs (156 atoms): 985 to 1,134 s each on 16 vCPUs (AMD EPYC).", "the molecule H₂ in each method, in our DFT code (2 atoms): 312 s on 8 vCPUs (Intel Xeon)."]}